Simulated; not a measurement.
{"formula": "Rb2K2ZnSb2", "space_group": "R-3m", "property": "spin–orbit splittings at the band edges", "method": {"name": "r²SCAN with spin–orbit coupling", "program": "dft", "known_error": "In our tests on 11 semiconductors with no atom heavier than tellurium, r²SCAN's split-off energies were typically 5% under the measured ones (in Carrier and Wei, arXiv:cond-mat/0403409), while its gaps are usually too narrow, and its spin splittings have had only one test against measurement (Sakano et al., arXiv:1205.3005)."}, "notes": ["The bands, and so the gap, were made self-consistent with spin–orbit coupling, with no atom moved.", "The crystal has an inversion, which with time reversal keeps every level twofold, so no band's spins are split.", "The remaining notes are on the crystal's structure and ground state.", "The gap in r²SCAN+rVV10 is typically 20 to 30% too narrow, by our tests."], "structure": {"cell": {"a": 6.101, "c": 28.515}, "sites": [["Rb", "6c", 0, 0, 0.3769], ["K", "6c", 0, 0, 0.2087], ["Zn", "3a", 0, 0, 0], ["Sb", "6c", 0, 0, 0.0866]], "relaxed_in": "r²SCAN+rVV10", "starting_structure": "a calculated one from the Open Quantum Materials Database"}, "values": {"r²SCAN_gap_without_the_coupling_eV": 1.34, "r²SCAN_gap_with_the_coupling_eV": 1.28, "valence_top_at": "Γ", "conduction_bottom_at": "Γ", "valence_spin_splitting_meV": 0, "valence_spin_splitting_coefficient_α_eV_Å": 0, "conduction_spin_splitting_meV": 0, "conduction_spin_splitting_coefficient_α_eV_Å": 0}, "ground_state": {"method": "r²SCAN+rVV10", "program": "dft", "energy_above_hull_meV_per_atom": 21, "magnetic_order": "none"}, "notes_on_the_results": {"notes": ["Without the coupling, neither edge is a threefold level that lies clear of the other bands, so no split-off energy is given."]}, "run_times": {"this_property": ["r²SCAN single point, 2 runs (7 atoms): 7 s (32 k-points) and 16 s (196 k-points) on 4 vCPUs (Intel Xeon).", "r²SCAN single point with band energies, 2 runs (7 atoms, 32 k-points): 13 s (bands at 19 k-points) and 18 s (bands at 40 k-points) on 4 vCPUs (Intel Xeon).", "r²SCAN+SOC single point with band energies (7 atoms, 32 k-points, with a search for the band edges over many further k-points): 17 s on 16 vCPUs (Intel Xeon).", "Together these used 8.1 vCPU-minutes."]}}